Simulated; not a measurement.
{"formula": "Rb2AgMnS4", "space_group": "Fddd", "property": "magnetic ground state among collinear orders", "method": {"name": "r²SCAN+rVV10", "program": "dft", "known_error": "On insulators without a U in our tests, it told rightly whether a magnet has a net moment or is an antiferromagnet in 124 of 135, missed measured ordered moments by 0.4 μB on average, and gave an order to 9 of 22 that really have none. Its competing phases and elements may have used any of our builds. Put on one zero, their energies agreed within 0.13 meV per atom in nine of ten, but about one magnetic run in fifty ended in another state."}, "notes": ["The moments are spins alone, and a site's is that within a sphere whose radius is about 0.4 of its atom's shortest bond.", "Without a U, the gap in r²SCAN+rVV10 of a compound with moments on an open d shell can be several times too narrow."], "caution": "Some of these results are doubtful; see the notes after them.", "structure": {"origin_choice": 2, "cell": {"a": 5.799, "b": 12.959, "c": 22.86}, "sites": [["Rb", "16g", 0.125, 0.125, 0.3031], ["Ag", "8a", 0.125, 0.125, 0.125], ["Mn", "8b", 0.125, 0.125, 0.625], ["S", "32h", 0.0785, 0.2779, 0.8197]], "relaxed_in": "r²SCAN+rVV10", "starting_structure": "a calculated one from the Alexandria database"}, "values": {"magnetic_order": "ferromagnetic", "kind_of_order_is_decided_in_this_method": true, "net_moment_μB_per_formula_unit": 2.0, "magnetisation_T": 0.11, "site_moments_μB": {"Mn": 2.06, "S": -0.04}, "list_of_orders": [{"order": "parallel spins", "energy_meV_per_magnetic_atom": 0}, {"order": "spins opposed in all of the Mn–Mn pairs at 5.80 Å, 1/4 at 6.73 Å and half at 7.10 Å", "energy_meV_per_magnetic_atom": 2.9}, {"order": "spins opposed in none of the Mn–Mn pairs at 5.80 Å, half at 6.73 Å and none at 7.10 Å", "energy_meV_per_magnetic_atom": 6.4}, {"order": "spins opposed in none of the Mn–Mn pairs at 5.80 Å, half at 6.73 Å and all at 7.10 Å", "energy_meV_per_magnetic_atom": 7.9}]}, "ground_state": {"method": "r²SCAN+rVV10", "program": "dft", "energy_above_hull_meV_per_atom": 95}, "notes_on_the_results": {"notes": ["By their coarse meshes of k-points, the list's energies can be several meV off.", "This is the lowest state found from 12 collinear starts. The list's distances and energies, per Mn, are from rougher runs with fewer k-points, on the structure relaxed from parallel spins. With the full k-points, and relaxed only where that promised a gain, the best other state lies 3.1 meV per Mn higher. The list leaves out further states, from +10.7 up."]}}